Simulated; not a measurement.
{"formula": "Y3Ir2Al9", "space_group": "Immm", "property": "Bader charges", "method": {"name": "r²SCAN, with Bader's analysis of the density", "program": "our DFT code", "known_error": "In our tests on over 100 crystals, our DFT code's and VASP's mean charges of an element differed by 0.01 e in the median, and by about 0.3 e at most, in perchlorates, where our DFT code's match a calculation with all the electrons."}, "notes": ["Sites are numbered by element in the order of the structure's list, and are given only where an element's atoms differ by 0.05 e or more.", "A Bader charge is not an oxidation state: in a salt it's usually smaller, and in an alloy it also counts how the atoms share the space.", "Our own script averages the atoms' charges, and gives any maximum of the density on a bond between two like atoms of a non-metal or metalloid to those atoms.", "Electrons between the atoms, as in an electride, count as an atom's unless the density has a maximum there.", "The values leave out spin–orbit coupling."], "values": {"mean_charges_e": {"Y": 1.56, "Ir": -4.4, "Al": 0.46}, "charges_of_unlike_sites_e": {"Y1": 1.48, "Y2": 1.6, "Al1": 1.37, "Al2": 0.58, "Al3": 0.11}, "mean_basin_volumes_Å3": {"Y": 15.7, "Ir": 36.6, "Al": 14.9}}, "structure": {"cell": {"a": 4.283, "b": 9.643, "c": 12.315}, "sites": [["Y", "2a", 0, 0, 0], ["Y", "4i", 0, 0, 0.295], ["Ir", "4h", 0, 0.1784, 0.5], ["Al", "2d", 0.5, 0, 0.5], ["Al", "8l", 0, 0.2841, 0.1287], ["Al", "8l", 0, 0.3611, 0.3499]], "relaxed_in": "r²SCAN", "starting_structure": "a calculated one from the Alexandria database"}, "ground_state": {"method": "r²SCAN", "program": "our DFT code", "energy_above_hull_meV_per_atom": 98, "magnetic_order": "none"}, "run_times": {"this_property": ["Our DFT code, r²SCAN single point with Bader charges (14 atoms, 375 k-points): 26 s on 16 vCPUs (AMD EPYC)."]}}